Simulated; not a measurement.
{"formula": "InGeO3", "space_group": "C2/c", "property": "refractive index and optical absorption", "method": {"name": "r²SCAN by independent particles, moved to HSE06's gap, without excitons, local fields, phonons or spin–orbit coupling", "program": "dft", "known_error": "In our tests on 54 crystals with direct gaps over 1.2 eV, it missed the refractive index measured below the gap by 3% on average, while Abbe numbers were about a quarter too high, and absorption near the edge was often only half the measured."}, "notes": ["The onsets share the error of HSE06's gap. In our tests on 31 oxides and halides of Zn, Cd, Ga, In, Ge, Sn or Sb, HSE06's gap was nearly always narrower than the measured one, by 0.55 eV on average.", "The remaining notes are on the crystal's structure and ground state.", "The gap of an oxide of Zn, Cd, In or tetravalent Sn in r²SCAN is often half the real one."], "structure": {"cell": {"a": 10.461, "b": 9.669, "c": 5.635, "beta": 104.34}, "sites": [["In", "4e", 0, 0.1067, 0.25], ["In", "4e", 0, 0.6884, 0.25], ["Ge", "8f", 0.2173, 0.4111, 0.3027], ["O", "8f", 0.1118, 0.0614, 0.6218], ["O", "8f", 0.1491, 0.491, 0.5289], ["O", "8f", 0.1563, 0.2464, 0.2383]], "relaxed_in": "r²SCAN", "starting_structure": "a calculated one from the Open Quantum Materials Database"}, "values": {"refractive_index_at_long_wavelengths": 2.05, "electronic_permittivity": 4.2, "refractive_index_at_589_nm": 2.15, "refractive_index_at_589_nm_by_polarisation": {"at 9° from a": 2.14, "along b": 2.14, "nearly perpendicular to the ab plane": 2.18}, "birefringence_at_long_wavelengths": 0.033, "birefringence_at_589_nm": 0.049, "abbe_number": 11, "onset_of_direct_absorption_at_1_per_μm_eV": 2.99, "onset_above_band_gap_eV": 0.12, "onset_of_direct_absorption_at_10_per_μm_eV": 3.29, "direct_absorption_at_589_nm_per_μm": 0, "efficiency_of_an_ideal_solar_cell_0.5_μm_thick_by_direct_absorption_percent": 4.7}, "ground_state": {"method": "r²SCAN", "program": "dft", "energy_above_hull_meV_per_atom": 134, "magnetic_order": "none"}, "notes_on_the_results": {"notes": ["Every transition is moved up by 0.67 eV, which makes the least direct gap 2.87 eV, as in HSE06. That is also its band gap.", "The transition across r²SCAN's least direct gap, at Γ, is weak: its Kane energy 2|p|²/m is 0.10 eV, as a mean over polarisations. The first transition at that point whose mean Kane energy is 1 eV or more lies 2.27 eV higher.", "Some polarisation reaches 1 per μm at 2.88 eV, and at 3.26 eV all of them do, a spread of 0.38 eV. The first polarisation lies along b and the last nearly perpendicular to the bc plane, 90° apart.", "Up to 10 eV, the mean ε₂, smoothed, has peaks of 4.1 at 3.7 eV, 3.5 at 6.4 eV, 3.6 at 7.3 eV and 3.5 at 8.8 eV.", "Sunlight (AM1.5G) offers 2.6 mA/cm² above the band gap of 2.87 eV, of which a film 500 nm thick on a mirror, with no reflection at its front, absorbs 2.0. With only the radiative loss of a perfect absorber with that gap, a film's efficiency would be 4.7%."]}, "run_times": {"this_property": ["HSE06 single point with band energies (20 atoms, 36 k-points, bands at 4 k-points): 37 s on 16 vCPUs (AMD EPYC).", "r²SCAN single point with independent-particle optics, 2 runs (20 atoms, 60 k-points): 25 s (1 k-point for the optics, 29 empty bands) and 7.4 min (60 empty bands) on 4 vCPUs (AMD EPYC).", "Together these used 41 vCPU-minutes."]}}